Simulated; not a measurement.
{"material": "amorphous La₂O₃", "defect": "interstitial F", "method": "These results are calculated by density functional theory, in the hybrid HSE06 unless a key names another functional. The film is modelled by 6 periodic cells, with no surface, which were chosen from 9 for a low energy and a wide gap. First the learned potential PET-MAD-S 1.6 quenched them from the melt at about 400 K/ps, with springs to keep hot anions from pairing. r²SCAN then aged each by keeping whichever of over 100 local disturbances lowered it, and r²SCAN+rVV10 relaxed it to zero stress. Plain r²SCAN then relaxed its atoms once more. Each site is a random hollow of a cell. The film only relaxes about the defect, and isn't melted or annealed with it, so an impurity that was there during growth may be bonded otherwise. The search can move the defect by a bond or more, and to another place at each charge. Our plane-wave PAW DFT code relaxed each charge at fixed volume and spin, first in r²SCAN (500 eV) from distorted starts and from the neighbouring charges' structures, and then in HSE06 (450 eV) from the best of those, at Γ. Spin–orbit coupling and zero-point motion are left out. Charged cells have Kumagai and Oba's correction, and vertical levels that of Gake et al., both in our own code, with the film's dielectric constants from perturbation theory in r²SCAN, at Γ in one to three of its cells.", "known_error": "In our tests, mostly on vacancies, H and main-group guests in oxides and nitrides, a site's thermodynamic level in HSE06 moved by 0.05 eV in VASP at the same structures (root mean square), by 0.2 in a cell four times as large, and by 0.2 with 60% more starts, which moved a mean of six sites by 0.1. Most hardly moved, and a few by 1 eV or more. Those starts moved HSE06's vertical levels by 0.4 eV, and formation energies in both HSE06 and r²SCAN by 0.2, apart from two sites in Si₃N₄. Where we compared them, HSE06's gaps of such cells lay from about 1.5 eV under measured ones (SiO₂ and AlN) to about 1 over (Nb₂O₅), so whether a level near an edge is in a real film's gap isn't settled.", "check_against_measurements": "In HSE06, eleven vertical levels in amorphous oxides were 0.9 eV from measured absorption, photoemission and detrapping energies (root mean square), which misses our bar of 0.6, though an absorption also has the attraction that these leave out. The error in a change was 1.2 eV, against 2.1 for predicting none. HSE06's thermodynamic levels in two silicate glasses failed against redox potentials in melts: under 80% of pairs were in order, and changes were worse than predicting none. A melt compensates each charge and these cells don't, and the errors follow the defect's charge, by about 1 eV for each unit.", "definitions": "A level is the Fermi level at which two relaxed charges are equal in energy, whatever barrier lies between them. A vertical level keeps the atoms of its first charge, and has no attraction between electron and hole. Each method's edges are its own highest filled and lowest empty levels of the same cell with nothing added. They can be tail states, and they and the film's own traps can lie on the miscoordinated atoms that a fast quench leaves. U is the level at which a charge gains an electron less that at which it loses one. It is given only at sites where every carrier is on or beside the defect, so its mean needn't be the difference of the mean levels. A carrier counts as spread if under about half of it lies in a sphere of 15 atoms' volume. So small a cell can't hold a shallow, hydrogen-like state. A state with no unpaired electron is spin-restricted. Each method has its own state of each charge, which is the lowest that it found, except that one with a spread carrier has to be 0.7 eV lower to count, and one with a carrier trapped elsewhere 0.5 eV. Charges that weren't tried can be lower, as the film itself can trap further carriers. A bond is any contact within 0.45 Å of the covalent radii's sum that no third atom bridges at over 80°. Formation energies have the Fermi level at the method's own valence edge, and exchange atoms with F₂ molecules. They leave out what the glass itself gained, where undoing the defect shows a gain. An atom's spin or share is that in its Voronoi cell.", "charges_tried": ["0", "−1"], "site": "6 of 6", "place_angstrom": [0.56, 8.76, 10.44], "the_host_cells_atoms_by_number_of_bonds_in_r2scan": {"La": {"5": 3, "6": 23, "7": 14, "8": 2}, "O": {"3": 3, "4": 44, "5": 16}}, "structure_before_relaxing_made_from_the_r2scan_host": {"lattice_angstrom": [[11.763, 0.133, 0.508], [0.148, 12.619, -0.641], [0.507, -0.644, 12.442]], "positions_angstrom": {"La1": [4.9, 6.65, 0.11], "La2": [3.25, 6.05, 3.95], "La3": [11.26, 0.66, 9.32], "La4": [10.27, 8.8, 2.62], "La5": [2.39, 3.33, 6.77], "La6": [8.41, 4.09, 10.87], "La7": [2.24, -0.14, 11.68], "La8": [8.56, 5.63, 2.0], "La9": [11.44, 1.19, 5.77], "La10": [11.15, 10.33, 11.17], "La11": [7.39, 9.09, 0.15], "La12": [10.57, 4.49, 8.13], "La13": [5.77, 4.69, 7.75], "La14": [5.37, 11.52, 13.13], "La15": [9.02, 0.75, 11.76], "La16": [5.88, 3.0, 1.33], "La17": [10.83, 2.67, 1.48], "La18": [8.22, 11.24, 5.18], "La19": [4.63, 0.29, 8.05], "La20": [3.09, 0.0, 4.68], "La21": [10.42, 10.08, 7.62], "La22": [5.29, 2.91, 4.64], "La23": [7.67, 7.21, 9.2], "La24": [2.41, 2.78, 2.23], "La25": [2.46, 9.59, 0.31], "La26": [1.73, 9.49, 4.25], "La27": [8.2, 12.56, 1.99], "La28": [4.46, 2.84, 10.71], "La29": [0.79, 7.15, 7.1], "La30": [11.17, 6.83, 11.3], "La31": [8.42, 7.64, 5.76], "La32": [1.03, 3.37, 10.28], "La33": [7.15, 10.84, 9.11], "La34": [8.69, 2.94, 4.54], "La35": [11.38, 5.59, 4.7], "La36": [5.13, 8.79, 6.54], "La37": [3.19, 6.36, 9.71], "La38": [1.31, 6.09, 0.81], "La39": [11.7, 11.97, 2.15], "La40": [7.97, 1.79, 7.76], "La41": [2.54, 10.24, 7.99], "La42": [5.28, 9.07, 2.79], "O43": [1.47, 4.91, 2.9], "O44": [10.33, 1.34, 3.71], "O45": [7.55, 0.8, 4.77], "O46": [3.27, 7.17, 1.8], "O47": [4.41, 1.22, 3.04], "O48": [1.11, 7.24, 4.57], "O49": [9.79, 9.48, 5.41], "O50": [9.73, 9.42, 0.28], "O51": [0.74, 4.85, 6.16], "O52": [6.69, 0.79, 0.65], "O53": [1.86, 7.25, 11.5], "O54": [3.02, 7.94, 7.86], "O55": [6.02, 2.31, 9.01], "O56": [9.95, 2.95, 6.5], "O57": [3.56, 10.74, 2.41], "O58": [0.97, 1.09, 1.41], "O59": [6.95, 3.37, 6.25], "O60": [11.13, 8.57, 9.47], "O61": [6.77, 7.31, 1.73], "O62": [8.06, 9.31, 7.71], "O63": [3.36, 11.28, 6.01], "O64": [6.32, 3.8, 12.03], "O65": [1.75, 2.03, 4.67], "O66": [10.68, 6.77, 1.2], "O67": [4.11, 1.57, 6.24], "O68": [8.5, 3.43, 0.53], "O69": [10.13, 4.22, 3.13], "O70": [8.18, 4.81, 8.68], "O71": [12.67, 11.51, 9.62], "O72": [6.72, 9.39, 4.86], "O73": [3.74, 2.07, 0.28], "O74": [3.93, 10.87, 11.56], "O75": [0.88, 9.51, 6.49], "O76": [3.46, 4.86, 11.63], "O77": [0.66, 9.4, 2.09], "O78": [10.22, 12.44, 6.68], "O79": [3.91, 8.33, 4.59], "O80": [7.13, 3.88, 3.13], "O81": [4.99, 10.53, 8.24], "O82": [4.28, 4.15, 2.76], "O83": [9.38, 6.87, 3.82], "O84": [7.45, 9.13, 10.51], "O85": [1.0, 11.84, 3.81], "O86": [10.2, 6.61, 6.96], "O87": [9.74, 0.25, 0.97], "O88": [6.65, 10.83, 1.75], "O89": [8.63, 6.46, 11.32], "O90": [9.62, 11.54, 9.63], "O91": [4.85, 8.98, 0.29], "O92": [0.86, 3.81, 0.19], "O93": [3.5, 4.12, 8.79], "O94": [6.42, 6.92, 7.04], "O95": [0.72, 11.12, -0.45], "O96": [9.54, 11.03, 2.99], "O97": [9.22, 2.01, 9.71], "O98": [11.63, 1.48, 11.48], "O99": [3.16, 1.04, 9.76], "O100": [0.98, 5.73, 9.03], "O101": [10.74, 4.51, 10.67], "O102": [6.94, -0.33, 7.74], "O103": [5.66, 6.17, 9.94], "O104": [4.16, 4.63, 5.79], "O105": [12.28, 2.61, 8.56], "F106": [0.56, 8.76, 10.44]}}, "gap_in_hse06_ev": 4.62, "gap_in_r2scan_ev": 3.64, "levels": [{"charges": "0/−1", "above_valence_edge_in_hse06_ev": 0.63, "below_conduction_edge_in_hse06_ev": 3.99, "above_valence_edge_in_r2scan_ev": 0.0, "notes_on_hse06": ["Here the spin changes on the atoms beside the F, and hardly on the F itself."]}], "vertical_levels": [{"from_charge": "0", "to_charge": "−1", "above_valence_edge_in_hse06_ev": 2.38, "below_conduction_edge_in_hse06_ev": 2.25}], "states_in_hse06": [{"charge": "0", "unpaired_electrons": 1, "carriers": "on or beside the defect", "lowest_of_the_charges_tried_at_fermi_levels": "below 0.63 eV", "formation_energy_in_hse06_ev": -2.65, "formation_energy_in_r2scan_ev": -2.94, "bonds_of_the_added_F": "La at 2.51, La at 2.52, La at 2.58, La at 3.01 Å", "atoms_with_most_spin": [{"atom": "O60", "spin": 0.64, "from_the_added_atom_angstrom": 2.9, "bonds": "La at 2.56, La at 2.60, La at 2.61, La at 2.98, La at 3.02 Å"}, {"atom": "O86", "spin": 0.35, "from_the_added_atom_angstrom": 5.2, "bonds": "La at 2.38, La at 2.42, La at 2.44, La at 2.56 Å"}], "other_minima": [{"uncorrected_energy_over_this_in_hse06_ev": -0.2, "unpaired_electrons": 1, "carriers": "some trapped elsewhere in the film"}], "unpaired_electrons_tried_in_either_method": [1], "starts": {"HSE06": 2, "r²SCAN": 19}, "largest_force_ev_per_angstrom": 0.028, "relaxed_positions_of_atoms_that_moved_over_0.15_angstrom": {"La4": [10.29, 9.03, 2.62], "La8": [8.77, 5.88, 1.71], "La9": [11.27, 1.05, 5.77], "La10": [11.14, 10.52, 11.29], "La12": [10.44, 4.48, 7.96], "La14": [5.45, 11.45, 13.27], "La22": [5.28, 2.75, 4.68], "La27": [8.2, 12.89, 2.23], "La29": [1.01, 7.04, 6.99], "La34": [8.78, 3.28, 4.69], "La35": [11.42, 5.73, 4.49], "La40": [7.84, 1.71, 7.7], "O44": [10.28, 1.54, 3.72], "O45": [7.8, 0.73, 5.22], "O47": [4.26, 1.14, 3.08], "O55": [5.89, 2.35, 8.9], "O56": [9.84, 2.63, 6.7], "O60": [10.17, 7.03, 7.5], "O65": [1.62, 1.95, 4.75], "O66": [10.77, 6.82, 1.08], "O69": [10.06, 4.41, 3.0], "O74": [3.93, 10.93, 11.71], "O78": [10.26, 12.2, 6.75], "O80": [7.15, 2.66, 3.18], "O82": [4.46, 4.1, 2.83], "O83": [9.41, 7.12, 3.58], "O86": [9.54, 5.4, 5.91], "O88": [6.74, 10.92, 1.89], "O91": [4.92, 9.12, 0.35], "O92": [0.78, 3.93, 0.08], "O96": [9.61, 11.23, 3.08], "O97": [9.06, 1.92, 9.75], "F106": [-0.54, 8.55, 9.08]}}, {"charge": "−1", "unpaired_electrons": 0, "lowest_of_the_charges_tried_at_fermi_levels": "above 0.63 eV", "formation_energy_in_hse06_ev": -2.02, "formation_energy_in_r2scan_ev": -2.93, "correction_included_in_hse06_ev": -0.04, "bonds_of_the_added_F": "La at 2.45, La at 2.52, La at 2.63, La at 2.93 Å", "unpaired_electrons_tried_in_either_method": [0], "starts": {"HSE06": 1, "r²SCAN": 15}, "largest_force_ev_per_angstrom": 0.021, "relaxed_positions_of_atoms_that_moved_over_0.15_angstrom": {"La1": [5.0, 6.74, 0.01], "La3": [11.1, 0.58, 9.34], "La4": [10.29, 9.03, 2.58], "La6": [8.35, 4.03, 10.75], "La8": [8.76, 5.88, 1.65], "La9": [11.32, 1.1, 5.89], "La10": [11.2, 10.55, 11.36], "La12": [10.32, 4.62, 7.81], "La14": [5.45, 11.43, 13.27], "La17": [10.82, 2.79, 1.37], "La18": [8.25, 11.13, 5.3], "La21": [10.38, 9.84, 7.62], "La22": [5.29, 2.75, 4.66], "La27": [8.17, 12.85, 2.26], "La29": [0.92, 7.05, 7.0], "La31": [8.53, 7.46, 5.72], "La32": [0.88, 3.4, 10.04], "La34": [8.8, 3.25, 4.65], "La35": [11.41, 5.71, 4.41], "La38": [1.41, 6.1, 0.68], "La39": [11.7, 12.17, 2.24], "La40": [7.8, 1.7, 7.67], "O43": [1.58, 4.87, 2.76], "O44": [10.34, 1.52, 3.82], "O45": [7.7, 0.66, 5.2], "O47": [4.26, 1.13, 3.08], "O51": [0.58, 4.88, 6.05], "O53": [2.0, 7.34, 11.51], "O55": [5.89, 2.44, 8.91], "O56": [9.79, 2.62, 6.71], "O58": [0.93, 1.27, 1.39], "O60": [10.16, 7.28, 7.74], "O62": [7.93, 9.37, 7.65], "O66": [10.76, 6.81, 0.97], "O68": [8.45, 3.56, 0.44], "O69": [10.07, 4.39, 2.9], "O78": [10.21, 12.15, 6.76], "O80": [7.13, 2.64, 3.14], "O82": [4.46, 4.1, 2.82], "O83": [9.45, 7.12, 3.53], "O86": [9.5, 5.28, 5.7], "O87": [9.72, 0.35, 1.11], "O88": [6.76, 10.91, 1.87], "O90": [9.62, 11.49, 9.77], "O91": [4.93, 9.15, 0.35], "O92": [0.74, 3.97, -0.1], "O93": [3.35, 4.13, 8.77], "O95": [0.76, 11.23, -0.28], "O96": [9.61, 11.2, 3.09], "O97": [8.97, 1.85, 9.76], "O98": [11.45, 1.51, 11.44], "O101": [10.62, 4.57, 10.43], "O102": [6.81, -0.39, 7.85], "O105": [12.26, 2.43, 8.44], "F106": [-0.16, 8.66, 9.2]}}]}